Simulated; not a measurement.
{"formula": "KHgI3", "space_group": "Pna2_1", "property": "lattice thermal conductivity", "of": {"temperature_K": 600}, "method": {"name": "the phonons' Boltzmann equation with three-phonon, four-phonon and isotope scattering, and wave-like tunnelling between branches, on forces from r²SCAN+rVV10", "program": "The DFT code, phono3py 4.13 and FourPhonon 1.3, with our own scripts for the force constants", "known_error": "In our tests near 300 K, some in PBEsol, crystals that were too anharmonic for this method or had imaginary modes came out at 0.3 to 4 times the measured value."}, "notes": ["The crystal is taken as perfectly ordered, and any mixing of its elements on one kind of site, as in a solid solution, would usually lower the conductivity, and greatly if their masses differ widely.", "An element's sites are numbered in the order in which the structure lists them.", "Wavevectors q are in the reciprocal axes of the conventional cell.", "The values leave out spin–orbit coupling.", "The remaining notes are on the crystal's structure and ground state.", "The gap of a halide in r²SCAN+rVV10 is typically 25 to 35% too narrow, by our tests.", "With spin–orbit coupling a gap in r²SCAN+rVV10 is usually too narrow, so it needn't be nearer the real one than the gap without."], "caution": "Some of these results are doubtful; see the notes after them.", "values": {"conductivity_W_per_m_K": null}, "structure": {"cell": {"a": 8.439, "b": 8.252, "c": 11.653}, "sites": [["K", "4a", 0.1147, 0.0806, 0], ["Hg", "4a", 0.3262, 0.1412, 0.3404], ["I", "4a", -0.0558, 0.6861, 1.0063], ["I", "4a", 0.308, 0.3452, 0.8007], ["I", "4a", 0.2757, 0.3804, 0.1791]], "relaxed_in": "r²SCAN+rVV10", "starting_structure": "a calculated one from the Materials Project"}, "ground_state": {"method": "r²SCAN+rVV10", "program": "dft", "energy_above_hull_meV_per_atom": 1, "magnetic_order": "none"}, "notes_on_the_results": {"notes": ["The conductivity isn't settled, since in displacements as large as thermal motion's at 600 K the cubic forces are 43.3% of the harmonic ones, and we trust force constants of the lattice at rest only up to 30%. The fitted force constants give no imaginary phonon.", "Its phonons' widths are on average 62.9% of their frequencies, counting none as over 100%, where we trust this perturbation theory only up to 8%. Without four-phonon scattering, whose calculated rates are unsure once they are so high, the mean width would be 24.8%. The solution itself came to 0.14 W/(m K), as a mean over directions. That and the figures below may be far off, and count as no values. In our tests, crystals that were too anharmonic mostly came out at 0.4 to 0.9 times their measured conductivities, but CuI at 4 times. The force constants were fitted to the forces in 70 randomly displaced supercells, with Born charges found by perturbation theory with r²SCAN.", "By direction, the solution came to 0.13 W/(m K) along a, 0.16 along b and 0.14 along c.", "The heat capacity is 1.02 MJ/(m³ K). In displacements as large as classical thermal motion's, the cubic forces are 43% of the harmonic ones. The strongest bonds set that figure, which says little of a loosely held atom. Over all the modes, most of which carry little heat, the phonons' widths are on average 62.9% of their frequencies, and would be 24.8% without four-phonon scattering. Four-phonon collisions make 68% of the scattering of those that carry the heat.", "Half of the heat is carried by phonons below 17 cm⁻¹, and nine tenths below 62, in a spectrum that reaches 154 and whose widest gap runs from 70 to 87. Half is carried by free paths of over 0.15 nm, in modes that hold 3.1% of the heat capacity. Half is carried by phonons that are faster than 0.58 km/s, and half by those that live longer than 0.28 ps. These medians follow whichever modes still carry the heat, so more scattering can raise them.", "By frequency, in steps of 10 cm⁻¹ from zero, the shares of the heat are 25, 32, 11, 9, 6, 6, 3, 0, 0 and 3%, with 5% above 100. By branch, counted from the lowest at each wavevector, the first 6 carry 16, 21, 8, 6, 2 and 5%, and the other 54 together 42%.", "These are the 8 modes with the largest shares of the heat on this mesh of 315 wavevectors, each with its number of equivalent wavevectors, its frequency, speed and lifetime, and their joint share: branch 2 at q = (1/7, 0, 0), ×2, 6 cm⁻¹, 0.99 km/s, 5.5 ps, 5.4%; branch 3 at q = (1/7, 0, 0), ×2, 10 cm⁻¹, 1.7 km/s, 0.84 ps, 2.5%; branch 1 at q = (1/7, 0, 1/5), ×4, 7 cm⁻¹, 0.80 km/s, 2.1 ps, 2.2%; branch 2 at q = (1/7, 1/9, 0), ×4, 7 cm⁻¹, 0.90 km/s, 1.4 ps, 1.8%; branch 2 at q = (0, 1/9, 1/5), ×4, 7 cm⁻¹, 0.90 km/s, 1.2 ps, 1.5%; branch 1 at q = (1/7, 1/9, 1/5), ×8, 7 cm⁻¹, 0.74 km/s, 0.89 ps, 1.4%; branch 2 at q = (1/7, 0, 1/5), ×4, 7 cm⁻¹, 0.91 km/s, 1.0 ps, 1.4%; branch 2 at q = (0, 0, 1/5), ×2, 6 cm⁻¹, 1.1 km/s, 1.1 ps, 1.3%. The modes nearest Γ also stand for the longer waves that the mesh misses, so their shares, and those of the lowest frequencies, depend on the mesh. The four-phonon rates are sampled at random, so the lifetime and share of a mode that is scattered mostly that way can be far off.", "It would be 16% higher without four-phonon scattering, the same with one isotope of each element, and the same by relaxation times, which treat every collision as resisting the flow. Tunnelling between modes gives 95% of it, or 0.14 W/(m K), which is left out of the shares of the heat above. In grains of 100 nm, whose walls scatter every phonon, it is 0.14 W/(m K), or 100% as much. That includes 0.14 W/(m K) of tunnelling, which was calculated again with the walls' scattering added to the modes' widths. Of the heat in those grains, tunnelling aside, half is carried below 17 cm⁻¹ and nine tenths below 63, and the lowest three branches carry 44%. With tunnelling, the conductivity within such a grain is 0.13 W/(m K) along a, 0.16 along b and 0.14 along c. Tunnelling isn't calculated again for the mean values without four-phonon scattering and with one isotope of each element, but is held at 0.14 W/(m K).", "By the fitted force constants, the lowest optical mode at Γ is 4 cm⁻¹, with 71% of its kinetic energy on I (33% on I3 and 23% on I2) and 20% on Hg; and the lowest mode of the waves that double the cell, at q = (0, 1/2, 0), is 6 cm⁻¹, with 61% of its kinetic energy on I (24% on I3 and 23% on I2) and 30% on Hg. Under 40 cm⁻¹ the fit can be off by tens of cm⁻¹, and can hide a weak instability. A mode can be low because its atoms are heavy, so these shares needn't show which atom is held most loosely.", "At 600 K its phonons are strongly damped. Heat then also shifts their frequencies, which is left out, and can change the value by a third or more.", "In its harmonic spectrum, by frozen waves, a mode at Γ or on the zone's boundary is too soft, beside the calculation's noise, to be sure of its frequency or that it's real.", "The remaining notes are on the crystal's structure and ground state.", "The crystal's relaxation moved far from the starting structure.", "The ground state's band edges weren't searched for again with spin–orbit coupling, so its gap with that may be too wide."]}, "run_times": {"this_property": ["Drawing of randomly displaced supercells: 1 s on 4 vCPUs (AMD EPYC).", "r²SCAN+rVV10 single point, 62 runs: from 12 s (80 atoms, 1 k-point) to 55 s (100 atoms, 2 k-points) on 16 vCPUs, summing to 22 min.", "r²SCAN+rVV10 single point, 12 runs (60 atoms, 1 k-point): 22 to 29 s each on 4 vCPUs (AMD EPYC), summing to 5.2 min.", "r²SCAN DFPT permittivity and Born charges with their ground state (20 atoms, 24 k-points, further k-points of its own for the field's response): 3.1 min on 4 vCPUs (Intel Xeon 6975P-C).", "phono3py and FourPhonon, phonon Boltzmann transport with three-phonon scattering and randomly sampled four-phonon processes, after a fit of force constants to given forces (20 atoms, 315 three-phonon q-points): 5.5 min on 16 vCPUs (Intel Xeon).", "Together these used 7.9 vCPU-hours."]}}